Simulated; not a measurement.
{"formula": "MnCo7", "space_group": "Fm-3m", "property": "magnetic ground state among collinear orders", "method": {"name": "r²SCAN", "program": "dft", "known_error": "On metals of V to Ni other than oxides and halides in our tests, it told rightly whether a magnet has a net moment or is an antiferromagnet in 82 of 96, made strong magnets' net moments 14% too large on average, and gave moments to 13 of 22 that have no magnetic order. Its competing phases and elements may have used any of our builds. Put on one zero, their energies agreed within 0.13 meV per atom in nine of ten, but about one magnetic run in fifty ended in another state."}, "notes": ["The moments are spins alone, and a site's is that within a sphere whose radius is about 0.4 of its atom's shortest bond.", "A label such as Co1 counts that element's sites, in the structure's order.", "Moments that are too large can reverse the polarisation's sign, as they do in iron.", "r²SCAN puts the magnetic metals Cr, Fe and Co too low in energy beside many of their compounds, so one that has been made can seem unstable, most of all where that element is among its competing phases.", "In our tests r²SCAN made most magnetic metals' net moments too large, a few by over half. A weak moment can be several times too large, and even a large one may not be real."], "caution": "Some of these results are doubtful; see the notes after them.", "structure": {"cell": {"a": 7.093}, "sites": [["Mn", "4a", 0, 0, 0], ["Co", "4b", 0.5, 0.5, 0.5], ["Co", "24d", 0, 0.25, 0.25]], "relaxed_in": "r²SCAN", "starting_structure": "a calculated one from the Alexandria database"}, "values": {"magnetic_order": "ferromagnetic", "kind_of_order_is_decided_in_this_method": true, "net_moment_μB_per_formula_unit": 15.85, "magnetisation_T": 2.07, "site_moments_μB": {"Mn": 3.31, "Co1": 1.93, "Co2": 1.89}, "spin_polarisation_at_fermi_level_percent": -57, "list_of_orders": [{"order": "parallel spins", "energy_meV_per_magnetic_atom": 0}, {"order": "Co opposed to Mn (spins opposed in all of the Co2–Mn pairs at 2.51 Å and none of the Co1–Co2 pairs at 2.51 Å)", "energy_meV_per_magnetic_atom": 124}, {"order": "spins opposed in none of the Co2–Mn pairs at 2.51 Å and all of the Co1–Co2 pairs at 2.51 Å", "energy_meV_per_magnetic_atom": 170}]}, "ground_state": {"method": "r²SCAN", "program": "dft", "energy_above_hull_meV_per_atom": 58}, "notes_on_the_results": {"notes": ["By their coarse meshes of k-points, the list's energies can be several meV off.", "The polarisation is averaged over about 0.1 eV, and is negative since it favours the minority spin.", "This is the lowest state found from ten collinear starts. The list's distances and energies, per Mn or Co atom, are from rougher runs with fewer k-points, on the structure relaxed from parallel spins. With the two compared states relaxed and with the full k-points, the best other state lies 123 meV per Mn or Co atom higher. The list leaves out further states, from +189 up."]}}